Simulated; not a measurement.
{"formula": "Ba2FeS3", "space_group": "Pnma", "property": "refractive index and optical absorption", "method": {"name": "r²SCAN+rVV10 by independent particles, moved to HSE06's gap, without excitons, local fields, phonons or spin–orbit coupling", "program": "dft", "known_error": "We have no test on magnets, and in our tests on 54 other crystals with direct gaps over 1.2 eV, it missed the refractive index measured below the gap by 3% on average."}, "notes": ["HSE06 can open a false gap in a magnetic chalcogenide, pnictide or intermetallic compound of V, Cr, Fe, Co or Ni that is really a metal, or make a real gap far too wide: in one of our tests three times the measured one.", "The onsets share the error of HSE06's gap. In our tests on 44 magnetic insulators of 3d metals, HSE06 missed the measured gap, mostly an edge of absorption, by 0.7 eV on average, and was usually too wide.", "The remaining notes are on the crystal's structure and ground state.", "r²SCAN's large moments can open a gap in a chalcogenide or pnictide of Fe, Co or Ni that is really a metal, as FeSe is, though a real gap may also be over twice as wide.", "r²SCAN+rVV10 can choose the wrong magnetic order, or give one to a crystal that really has none.", "r²SCAN puts the magnetic metals Cr, Fe and Co too low in energy beside many of their compounds, so this crystal's energy above the hull may be too high."], "caution": "Some of these results are doubtful; see the notes after them.", "structure": {"cell": {"a": 12.132, "b": 4.218, "c": 12.316}, "sites": [["Ba", "4c", 0.0109, 0.25, 0.1735], ["Ba", "4c", 0.1737, 0.25, 0.5232], ["Fe", "4c", 0.2562, 0.25, 0.8032], ["S", "4c", 0.1357, 0.25, 0.9474], ["S", "4c", 0.2723, 0.25, 0.2171], ["S", "4c", 0.4394, 0.25, 0.8598]], "relaxed_in": "r²SCAN+rVV10", "starting_structure": "a calculated one from the Open Quantum Materials Database"}, "values": {"refractive_index_at_long_wavelengths": 2.25, "electronic_permittivity": 5.06, "refractive_index_at_589_nm": 2.41, "refractive_index_at_589_nm_by_polarisation": {"along a": 2.35, "along b": 2.4, "along c": 2.48}, "birefringence_at_long_wavelengths": 0.052, "birefringence_at_589_nm": 0.126, "abbe_number": null, "onset_of_direct_absorption_at_1_per_μm_eV": 2.47, "onset_above_band_gap_eV": 0.01, "onset_of_direct_absorption_at_10_per_μm_eV": 2.55, "direct_absorption_at_589_nm_per_μm": 0, "efficiency_of_an_ideal_solar_cell_0.5_μm_thick_by_direct_absorption_percent": 12.3}, "ground_state": {"method": "r²SCAN+rVV10", "program": "dft", "energy_above_hull_meV_per_atom": 10, "magnetic_order": "antiferromagnetic"}, "notes_on_the_results": {"notes": ["Every transition is moved up by 1.64 eV, which makes the least direct gap 2.46 eV, as in HSE06. That is also its band gap.", "The transition across r²SCAN+rVV10's least direct gap is forbidden or nearly so: its Kane energy 2|p|²/m is under 0.01 eV. The first transition at that point whose mean Kane energy is 1 eV or more lies 2.51 eV higher. But absorption is strong just above that gap, so the transition across the least direct gap doesn't describe the edge.", "The polarisations' onsets lie close together: their spread, from where one reaches 1 per μm to where all do, is 0.02 eV.", "Up to 9 eV, the mean ε₂, smoothed by 0.1 eV, has peaks of 1.9 at 2.6 eV, 1.1 at 3.1 eV, 4.0 at 4.9 eV and 7.2 at 8.1 eV.", "The mean index rises by 0.4514 from 656 to 486 nm, for an Abbe number of 3.1, which doesn't count, since the crystal absorbs at or near those wavelengths.", "Sunlight (AM1.5G) offers 6.7 mA/cm² above the band gap of 2.46 eV, of which a film 500 nm thick on a mirror, with no reflection at its front, absorbs 6.2. With only the radiative loss of a perfect absorber with that gap, a film's efficiency would be 12.3%. That is as uncertain as the absorption near the edge.", "The shift exceeds the gap that it corrects, so the strength of the absorption near the edge is uncertain. Where that absorption is strong, the index is uncertain too, even at long wavelengths. In a magnet one shift for all transitions is crude, and those within an ion's own shell, which colour many such crystals, are missing. Its magnetic order, with its orbitals, has less symmetry than the given structure, and so adds to any difference between polarisations. Domains, or warmth, would average that part out.", "The order of its spins splits polarisations that the given structure makes alike, so the spread of the onsets is unsure, and the birefringence may owe something to that order."]}, "run_times": {"this_property": ["HSE06 single point with band energies (48 atoms, 4 k-points, bands at 7 k-points, spin-polarised): 2.2 min on 32 vCPUs (AMD EPYC).", "r²SCAN+rVV10 single point with independent-particle optics (48 atoms, 45 k-points, 562 bands, k·p interpolation between the k-points, spin-polarised): 6.2 min on 16 vCPUs (AMD EPYC).", "r²SCAN+rVV10 single point with independent-particle optics (48 atoms, 45 k-points, 1 k-point for the optics, 192 empty bands, spin-polarised): 4.0 min on 16 vCPUs (AMD EPYC).", "Together these used 3.9 vCPU-hours."]}}